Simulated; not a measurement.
{"formula": "Sc5Ge2Te2", "space_group": "Cmce", "property": "barrier to an atom's migration", "of": {"atom": "Sc", "mechanism": "interstitial", "path": "the easiest that leads in all three directions"}, "method": {"name": "r²SCAN in a supercell, on paths from nudged elastic bands in the learned potential PET-OMat", "program": "The DFT code, with UPET 0.3.1 and ASE 3.30 for the paths", "known_error": ""}, "notes": ["The barrier is the least energy, above the lowest form of one isolated interstitial, at which the hops that were found join into one network in three directions. The energy to make the interstitial, its binding to other defects, and zero-point motion are left out.", "The supercell has 72 atoms and repeats every 10.5 Å, with the crystal's lattice held. The interstitial is neutral, since the crystal is a metal.", "The potential's own figures, the hops' lengths and the size corrections come from structures that the learned potential PET-OMat relaxed and DFT didn't. The potential was trained on PBE.", "Each energy has its own size correction, for the strain between the defect and its periodic copies, which the potential finds in a cell of 288 atoms.", "For such a defect a potential can be much farther from DFT than for a simple ion in a salt. PET-OMat takes no spins as input, and learned mostly from parallel ones.", "The search follows a limited number of forms and hops, and can miss a lower path.", "Fixed settings of the search for hops, unless a run says otherwise: BFGS relaxes the defect's forms to 0.015 eV/Å or for 150 steps, whichever comes first. Each hop is first relaxed halfway along, in up to 5 of the roomiest ways past the atoms in between. Only hops that may bear on a barrier, and a few more, get a band, by one of those ways. Another way gets one only if its middle lies below that band's top, so a lower way can be missed. A band starts with 5 to 9 images between its ends, and has springs of 1 eV/Å² and the improved tangent. FIRE moves it to 0.3 eV/Å or for 25 steps, and then, with its top image climbing and looser limits for the others, to 0.04 eV/Å or for 80 steps. A band that passes a resting place is split there. A top image that hasn't settled is then moved on its own, by BFGS. A hop is given up if its ends relax to other places, if over 0.12 eV/Å is left on its top image, or if an atom jumps over 2.2 Å between images. In a larger cell BFGS relaxes each form and saddle to 0.01 eV/Å or for 110 steps, with a saddle kept from moving along its unstable mode, or along its band if none is found. It counts as lost there if its fastest atom's distance to one of its 4 nearest neighbours changes by over 0.3 Å. Any band still running 120 minutes into the search is stopped, and so is any relaxation at 180 minutes.", "Fixed settings of the denser bands in PET-OMat: up to 12 hops that still have no saddle, and may decide the easiest path or the barrier that was asked for, get such bands from two starts, and keep the lower. Those have 7 to 35 images between their ends, whatever number the run has set, and springs of 5 eV/Å². FIRE moves them whole for up to 250 steps, and only then do their top images climb, by BFGS. They are given up 220 minutes into the search, and in this potential the search's other two limits on time are 180 minutes longer than usual.", "Fixed settings of DFT's correction of a hop: it takes up to 10 quasi-Newton steps, which start from the potential's force constants and move no atom over 0.2 Å. They end once the next is predicted to change the energy by under 0.02 eV, or 0.06 after the last that is allowed, and that change is added. A saddle whose first forces reach 0.15 eV/Å (rms) is also tested by a step off it, if any step is left.", "The values leave out spin–orbit coupling."], "caution": "The crystal's structure or ground state is in some doubt; see the notes after the results.", "values": {"barrier_in_all_three_directions_eV": 1.36, "hops_calculated_in_DFT": [{"between": "two like interstitial sites", "atoms_move_by_Å": [5.39, 1.87], "saddle_above_the_lowest_form_eV": 1.36}, {"between": "two like interstitial sites", "atoms_move_by_Å": [5.15, 1.87], "saddle_above_the_lowest_form_eV": 1.36}], "neighbours_of_the_atom_that_moves_farthest": {"at_the_limiting_saddle": "3 Ge at 2.43 to 2.61 Å and 6 Sc at 2.84 to 3.28 Å", "nearest_other_atom_there": "Sc at 4.25 Å", "nearest_Ge_there_had_they_not_moved": "1.94 to 2.51 Å"}, "size_correction_in_the_barrier_eV": -0.12, "by_the_learned_potential_alone": {"barrier_in_all_three_directions_eV": 1.39, "energies_along_the_limiting_hop_without_size_correction_eV": [0.0, 0.49, 0.97, 0.34, 0.0, 0.17, 0.79, 1.27, 1.52, 0.9, 0.01], "limiting_hop_bows_by_Å": 1.7}}, "structure": {"cell": {"a": 14.33, "b": 7.437, "c": 7.418}, "sites": [["Sc", "4a", 0, 0, 0], ["Sc", "16g", 0.123, 0.1594, 0.3377], ["Ge", "8f", 0, 0.1407, 0.6386], ["Te", "8d", 0.2052, 0, 0]], "relaxed_in": "r²SCAN", "starting_structure": "a calculated one from the Alexandria database"}, "ground_state": {"method": "r²SCAN", "program": "dft", "energy_above_hull_meV_per_atom": 30, "magnetic_order": "ferromagnetic", "kind_of_order_is_decided_in_this_method": false}, "notes_on_the_results": {"notes": ["As the potential relaxes it, without DFT, the interstitial is at (0.19, 0.34, 0.23), with 1 Ge at 2.74 Å, 3 Te at 2.75 to 3.00 Å and 2 Sc at 2.46 to 2.82 Å.", "The path passes a resting place that DFT didn't calculate, and that the potential, on a structure that it alone relaxed, puts within 0.06 eV of the lowest form. If DFT had it lower than that form, the barrier would be higher by the difference. The path also needs 2 other kinds of hop, with lower saddles, which this calculation left to the potential.", "In the potential, and before any correction for the cell's size, the limiting hop has a resting place on the way, 1.51 eV below the saddle.", "The supercell's net moment is 12.6 μB with the interstitial at rest, and 16.1 at the saddle, where the moving Sc has 0.5. Each was started from one pattern of spins, and other states of the spins or orbitals, which weren't searched, could shift the barrier.", "On the potential's interstitial and saddle, r²SCAN found forces of 0.09 eV/Å (rms). Relaxing them in r²SCAN moved atoms by up to 0.14 Å. That took 1 step for the interstitial and 1 step for the saddle.", "Of 40 candidate hops, the potential has a finished band for 33. The search dropped 1 of the 40 beforehand, for lying over about 5 eV halfway or for sliding to another resting place. With no correction for the cell's size, it has the limiting hop's top at 1.52 eV. The lowest hops that this calculation left to the potential are one of 1.64 Å along ⟨201⟩, with its top at 0.22 eV; one in which 2 atoms move together, by 2.99 and 2.63 Å, at 0.84 eV; one in which 2 atoms move together, by 2.63 and 1.87 Å, at 0.84 eV. Those with no finished band include one in which 2 atoms move, by 3.63 and 3.63 Å, whose roughly relaxed middle lies at 2.70 eV.", "The easiest path, which crosses the crystal along c, takes 0.61 eV, by a calculation that rests partly on structures which only the potential relaxed. As the potential relaxes it, the path of the 0.61 eV hop bows 2.1 Å, so there may be other ways between its ends, which weren't followed.", "In the supercell the potential has 0.84 eV for the saddle that limits its own easiest path, and on the same structures, with no atom moved, a second potential, MACE-MPA-0, has 0.76 eV.", "The remaining notes are on the crystal's structure and ground state.", "The magnetic order is undecided, since the lowest states are too close to rank with confidence. DFT often gives a metal weak moments that the real one lacks, so this one's may not be real."]}, "run_times": {"this_property": ["The learned potential PET-OMat, relaxations and nudged elastic bands for an interstitial's hops, then single points of the smaller cell in MACE-MPA-0 (73 atoms, at least 33 paths, minima and saddles relaxed again with 289 atoms): 2.5 h on 16 vCPUs (AMD EPYC).", "The learned potential PET-OMat, finite-difference Hessian to precondition DFT's steps, 3 runs (73 atoms): 36 to 46 s each on 4 vCPUs (AMD EPYC), summing to 2.0 min.", "r²SCAN single point, 6 runs (73 atoms, 32 k-points, spin-polarised): 5.6 to 13 min each on 16 vCPUs, summing to 53 min.", "Together these used 53 vCPU-hours."]}}